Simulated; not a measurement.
{"formula": "Sc2O3", "space_group": "C2/m", "property": "point defect", "of": {"defect": "interstitial O"}, "method": {"name": "DD-RSH-CAM supercell at one k-point, with the atoms held where r²SCAN left them after a search in PBEsol, and corrected for its size", "program": "VASP 6.6.1, with our DFT code for the band gap and the permittivities, and pydefect 0.10.1 for the correction"}, "notes": ["Charges from +2 to −2 were calculated, in a supercell of 75 atoms whose images lie 9.5 Å apart. There, at one mean-value k-point, away from Γ, VASP relaxed 19 defect structures with PBEsol, and then, with r²SCAN, the best at each charge that the defect held. A relaxation stops, often at its first step in the second functional, once it is predicted to gain under 4 meV more in the first or 8 meV in the second, and that gain is counted. One that runs out of steps may have up to 50 meV left. The size correction (after Kumagai and Oba) uses a static permittivity of 22 to 26 by axis.", "Each charge's spin was chosen at a k-point that splits degenerate levels, and in PBEsol unless another came close there, so a higher one may be the true one. Only its likeliest places were calculated, so a lower one may have been missed. Only the nearest neighbours are listed, so longer bonds may be left out.", "The remaining notes are on the crystal's structure and ground state.", "The gap in r²SCAN is typically 20 to 30% too narrow, by our tests."], "caution": "Some of these results are doubtful; see the notes after them.", "structure": {"cell": {"a": 13.244, "b": 3.192, "c": 7.995, "beta": 100.61}, "sites": [["Sc", "4i", 0.1358, 0, 0.4867], ["Sc", "4i", 0.1917, 0, 0.1365], ["Sc", "4i", 0.4689, 0, 0.184], ["O", "2a", 0, 0, 0], ["O", "4i", 0.033, 0, 0.6586], ["O", "4i", 0.2907, 0, 0.3785], ["O", "4i", 0.3263, 0, 0.0349], ["O", "4i", 0.3741, 0, 0.7206]], "relaxed_in": "r²SCAN", "starting_structure": "a calculated one from the Open Quantum Materials Database"}, "values": {"host_band_gap_eV": 6.43, "stable_charges": [2, 1, 0, -2], "transition_levels": [{"charges": "+2/+1", "above_valence_band_eV": 1.54, "below_conduction_band_eV": 4.89}, {"charges": "+1/0", "above_valence_band_eV": 1.62, "below_conduction_band_eV": 4.81}, {"charges": "0/-2", "above_valence_band_eV": 3.19, "below_conduction_band_eV": 3.24}]}, "ground_state": {"method": "r²SCAN", "program": "our DFT code", "energy_above_hull_meV_per_atom": 66, "magnetic_order": "none"}, "notes_on_the_results": {"notes": ["VASP then ran DD-RSH-CAM on five of the defect's structures and on the perfect cell, with the atoms held. Those are the states that were stable in r²SCAN or might become so, and the hybrid hasn't tested any other charge. The valence-band top is the perfect cell's highest level, moved by r²SCAN's step from its k-point to the true top, and the gap of 6.4 eV is DD-RSH-CAM's by our DFT code. DD-RSH-CAM's share of exact exchange falls from 100% at short range to 22% at long range, which is the inverse of the crystal's electronic permittivity, and is half way between at 0.3 Å.", "As the Fermi level rises through the gap, the defect's charge goes from +2 to +1, then 0, then −2. (+2/+1) lies 1.54 eV above the valence-band top and 4.89 eV below the conduction-band bottom. (+1/0) lies 1.62 eV above the valence-band top and 4.81 eV below the conduction-band bottom. (0/−2) lies 3.19 eV above the valence-band top and 3.24 eV below the conduction-band bottom. It takes more than one electron at once (negative U), and there the charge −1 lies 0.56 eV higher.", "Counting from the valence-band top, the study from r²SCAN's energies, in HSE06's gap of 5.2 eV, has (+2/+1) at 0.77 eV; (+1/0) at 0.86 eV; (0/−2) at 2.24 eV. That puts (+2/+1) 4.46 eV, (+1/0) 4.37 eV and (0/−2) 2.99 eV below HSE06's conduction-band bottom.", "At a charge of −2, it has 5 Sc at 2.10 to 2.33 Å and 5 O at 2.31 to 2.45 Å. At a charge of 0, it has 1 O at 1.47 Å, and one O atom has moved 0.7 Å away from it. At a charge of +1, with one unpaired electron and 82% of the atoms' spin on two O, it has 1 O at 1.45 Å. At a charge of +2, it has 2 O at 1.48 Å.", "At a charge of +2, DD-RSH-CAM leaves a force of 2.0 eV/Å, net of any in the perfect cell, on an atom, so that state might gain up to some tenths of an eV by relaxing.", "The charge +1 is stable by only 0.04 eV, which is within this method's error, so it may not be stable at all. In our tests on nine oxides of Zn, Cd or main-group metals, DD-RSH-CAM's gap was always wider than the measured one, by 0.7 eV on average. So this gap may be too wide, and levels may lie nearer one edge or both than is given.", "The remaining notes are on the crystal's structure and ground state.", "The crystal lies 66 meV per atom above another structure of this formula, a measured one (COD 4501808) in space group Ia-3."], "on_the_method": {"known_error": "This sort of defect wasn't checked systematically, but donors' levels deeper than 0.1 eV were 0.4 eV from measured ones on average, and anion vacancies' 0.2 eV."}}, "run_times": {"this_property": ["Our DFT code, r²SCAN DFPT permittivity and Born charges with their ground state (15 atoms, 60 k-points, further k-points of its own for the field's response): 8 s on 16 vCPUs (AMD EPYC).", "Our DFT code, RPA@r²SCAN dielectric matrix at one q-point with its ground state (15 atoms, 3 k-points, 693 empty bands, 150 eV screening cutoff): 7 s on 16 vCPUs (AMD EPYC).", "Our DFT code, DD-RSH-CAM single point (15 atoms, 36 k-points): 35 s on 16 vCPUs (Intel Xeon).", "Our DFT code, DD-RSH-CAM's screened stand-in single point with band energies (15 atoms, 36 k-points, bands at 4 k-points): 47 s on 16 vCPUs (Intel Xeon).", "Our DFT code, r²SCAN single point (15 atoms, 60 k-points): 5 s on 4 vCPUs (Intel Xeon 6975P-C).", "Our DFT code, HSE06 single point with band energies (15 atoms, 36 k-points, bands at 4 k-points): 59 s on 16 vCPUs (AMD EPYC).", "Our DFT code, r²SCAN single point with band energies (15 atoms, 144 k-points, bands at 4 k-points): 13 s on 4 vCPUs (Intel Xeon 6975P-C).", "Our DFT code, r²SCAN DFPT Γ-point phonons, permittivity and Born charges with their ground state (15 atoms, 60 k-points, further k-points of its own for the field's response): 23 s on 16 vCPUs (AMD EPYC).", "pydefect, finite-size charge corrections, 21 runs: 2 to 4 s each on 4 vCPUs, summing to 46 s.", "Its runs, timed or not, include those on the perfect crystal, and the semilocal search for the defect's structures."]}}